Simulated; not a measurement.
{"material": "amorphous SiO₂/largely crystalline HfO₂ with an oxide layer of 50% Ho and 50% W", "family": "dipole layers between amorphous silica and largely crystalline hafnia", "design": {"dopant": "W", "codopant": "Ho", "share": 50}, "added_cations_1e14_per_cm2": {"Ho": 3.63, "W": 3.63}, "method": "Learned potentials made this structure. NEP89 quenched the two films, and PET-MAD relaxed them, and then, with every mass set to 25 u, melted the middle of the stack at 5000 K, held it at 3200 K for 4.5 ps, cooled it to 1400 K in 9 ps and then to 100 K, and relaxed it. r²SCAN in our DFT code at 500 eV (PAW, Γ point, dipole correction) then relaxed it for up to 12 steps, towards 0.12 eV/Å. Atoms tagged 0 stayed where the potentials put them, and those tagged 2 moved as one body. The undoped stacks' and crystalline oxides' values were calculated beforehand in our DFT code, with the same PAW files. A threshold shift is the vacuum step of a blank, which is the same stack with a layer of HfO₂, less this stack's. The learned potential is poor for open 4f shells, so it melted Y in place of Ho, and only the DFT relaxation tells the two apart. There Ho is trivalent, with its 4f electrons held in the core, so their levels are left out of the gap.", "check_against_measurements": "This method missed its check: for six elements, differences between mean shifts were 0.32 V off, where 0.25 was allowed and predicting no change gives 0.44. That supports a large change's direction, and not its size. The other quantities are unchecked. No measured shift was compared for Ho. No measured shift was compared for W.", "limits": "There is no silicon channel, gate metal or fixed charge, and the layer was put at the interface by hand. The potentials have no explicit long-range electrostatics. PET-MAD's energies favour large dipoles more than r²SCAN's do, so it probably exaggerates differences between layers. The slab's free faces can set its gap. The melt's height is fixed by an assumed volume for each oxide, which the added thickness mostly repeats.", "note": "This is one small glass. Its step scatters from glass to glass by 0.6 to 1.2 V, depending on the layer, so only the mean of many is a prediction. A state's shares are as our DFT code divides it among the atoms, and another division would give other shares.", "caution": "Some of these results are doubtful; see the notes after them.", "zero_of_the_shifts": "The blank only adds HfO₂ to HfO₂, which should shift nothing, yet its vacuum step lies 0.26 ± 0.05 V from that of the stack with no layer, for an unknown cause. So the zero of these shifts is unsure by about that much, and those from the blank were mostly more negative than the measured ones. This layer's mean shift is negative from the blank and positive from the stack with no layer, so the calculation doesn't show which way it moves a threshold.", "threshold_shift_of_all_cells_V": {"mean": -0.226, "standard_error": 0.082, "cells": 126, "mean_from_the_stack_with_no_layer": 0.037}, "r2SCAN": {"vacuum_step_hafnia_less_silica_eV": -2.185, "slab_gap_eV": 3.025, "highest_filled_state_shares": {"Si": 0.02, "O": 0.96, "Hf": 0.0, "Ho": 0.01, "W": 0.0}, "lowest_empty_state_shares": {"Si": 0.01, "O": 0.39, "Hf": 0.01, "Ho": 0.01, "W": 0.58}, "threshold_shift_V": 0.579, "largest_force_left_eV_per_angstrom": 0.102, "dopants": {"Ho": {"effective_coordination_number": 5.18, "oxygen_bond_angstrom": 2.224, "share_of_its_oxygens_on_Si": 0.58, "share_of_its_oxygens_on_Hf": 0.11}, "W": {"effective_coordination_number": 4.27, "oxygen_bond_angstrom": 1.805, "share_of_its_oxygens_on_Si": 0.19, "share_of_its_oxygens_on_Hf": 0.19}}, "Si_O_Si_bridges": 41, "oxygens_on_one_Si": 14, "O_O_bonds": 0}, "structure_from_the_learned_potentials": {"cell_angstrom": [10.5, 10.5, 30.0], "elements": "Si Si O O Si O O Si O Si Si Si O O O O Si Si O O O O Si O O O O O Si O Si O O O O O Si O Si O Si O O O O O O O O O Si O Si Si Si Si O Si O O O O O Si Si O O O O O O Si O Hf O Hf O O O O O O O O O Hf O Hf Hf O O O O O O Hf Hf O Hf Hf O O O O O O Hf Hf O Hf Hf Hf O O Hf O Hf O O Hf O Hf O O Hf Hf O Hf O O O O O O Hf O O O O Hf O Hf O O Ho W W O O O W O O O O O O Ho O O O Ho O Ho O O W O O O", "tags": "01100001000110100010110101011010010101101011100000010111000111101101010122212111112121121221121211112112222111212221222222221211222111221122111111111111111111111111111111", "positions_angstrom": [[4.136, 7.156, 6.399], [7.019, 8.266, 12.759], [7.627, 2.768, 11.074], [8.192, 3.64, 8.717], [0.783, 10.255, 6.051], [3.46, 0.611, 9.083], [5.888, 6.121, 8.618], [4.062, 0.229, 10.528], [10.328, 5.417, 7.996], [1.398, 2.364, 6.544], [1.23, 7.497, 5.97], [9.212, 7.578, 15.049], [6.195, 2.062, 15.355], [1.045, 3.868, 6.12], [2.772, 4.227, 10.832], [9.166, 0.664, 8.916], [3.33, 0.616, 7.476], [4.938, 7.411, 9.014], [3.747, 8.506, 16.969], [4.761, 0.127, 6.936], [4.338, 3.539, 16.3], [7.435, 7.54, 11.336], [5.347, 4.935, 7.596], [2.999, 0.66, 11.707], [4.253, 4.158, 8.505], [1.701, 6.61, 12.714], [7.31, 9.97, 7.152], [1.105, 6.414, 10.042], [0.638, 7.812, 12.789], [4.71, 5.647, 6.28], [8.634, 3.683, 10.234], [0.608, 2.029, 7.926], [0.932, 1.259, 5.416], [0.792, 0.622, 10.383], [3.703, 7.352, 7.958], [5.326, 3.852, 10.946], [5.804, 9.42, 7.22], [5.406, 1.168, 10.585], [9.504, 4.482, 14.764], [8.168, 1.87, 6.77], [10.464, 1.548, 9.365], [9.794, 10.191, 6.647], [5.533, 7.774, 13.135], [5.545, 5.455, 15.059], [4.217, 9.129, 10.711], [0.265, 6.257, 5.527], [1.03, 7.616, 7.6], [5.348, 8.243, 6.152], [2.071, 10.156, 7.069], [5.714, 8.797, 8.724], [7.937, 3.423, 7.144], [10.119, 2.946, 10.248], [8.584, 0.428, 7.394], [1.416, 0.276, 11.871], [4.124, 4.634, 10.128], [8.824, 6.897, 10.791], [6.418, 3.913, 6.967], [10.377, 4.962, 6.434], [2.784, 7.264, 5.542], [4.296, 6.4, 10.339], [0.092, 8.164, 14.309], [8.859, 5.222, 10.767], [7.85, 4.087, 14.798], [0.256, 6.779, 8.764], [6.05, 2.444, 11.35], [9.834, 7.341, 11.975], [2.973, 2.084, 6.846], [9.32, 7.426, 9.343], [0.846, 8.879, 5.2], [10.098, 4.469, 13.285], [8.918, 4.305, 6.189], [9.036, 9.52, 17.606], [3.733, 0.39, 24.736], [10.353, 7.388, 23.273], [6.219, 2.139, 22.972], [8.732, 5.691, 20.658], [6.217, 5.638, 22.98], [4.82, 7.341, 21.08], [3.1, 7.994, 14.499], [6.37, 7.398, 17.239], [7.516, 0.312, 20.938], [1.445, 9.086, 12.117], [0.968, 9.136, 22.98], [2.11, 5.703, 19.048], [0.966, 5.639, 22.986], [3.484, 5.634, 20.608], [1.954, 9.26, 19.387], [2.44, 2.139, 24.364], [6.182, 0.467, 19.442], [8.982, 3.887, 24.741], [8.942, 2.144, 22.777], [7.37, 5.591, 19.209], [10.134, 0.298, 20.979], [3.695, 2.145, 22.78], [8.475, 0.804, 14.638], [10.353, 3.888, 23.27], [3.651, 2.231, 20.69], [4.836, 5.54, 19.105], [0.856, 4.033, 19.39], [8.771, 2.208, 20.65], [6.218, 9.137, 22.977], [9.861, 8.89, 18.949], [10.105, 3.946, 21.138], [3.694, 9.136, 22.784], [3.731, 3.888, 24.739], [8.94, 5.637, 22.784], [2.439, 5.637, 24.369], [3.62, 9.005, 20.634], [5.128, 9.161, 19.275], [8.706, 9.129, 20.718], [2.439, 9.137, 24.368], [0.634, 0.378, 19.188], [8.982, 0.391, 24.731], [8.98, 7.388, 24.743], [7.688, 9.136, 24.365], [10.094, 7.454, 21.103], [10.356, 0.388, 23.264], [6.54, 3.887, 24.79], [3.69, 5.637, 22.783], [7.69, 2.139, 24.361], [3.73, 7.387, 24.738], [5.106, 0.389, 23.266], [6.543, 0.39, 24.79], [1.29, 3.886, 24.796], [6.06, 7.185, 19.093], [7.688, 5.637, 24.368], [10.115, 5.67, 19.185], [6.251, 3.888, 19.431], [1.293, 0.389, 24.791], [1.29, 7.39, 24.8], [6.54, 7.389, 24.793], [2.358, 3.855, 20.743], [4.687, 0.386, 21.115], [1.13, 7.652, 17.196], [5.102, 3.888, 23.265], [8.942, 9.134, 22.782], [4.906, 3.928, 21.117], [7.527, 7.591, 20.575], [0.968, 2.14, 22.977], [5.103, 7.386, 23.267], [4.943, 2.129, 19.152], [0.962, 7.352, 19.338], [7.619, 3.886, 20.961], [2.345, 7.352, 20.878], [0.878, 4.862, 11.562], [6.237, 3.928, 15.681], [6.789, 0.694, 14.164], [1.741, 10.18, 15.89], [7.654, 9.859, 18.395], [6.062, 1.941, 12.896], [2.258, 8.504, 16.049], [10.041, 0.274, 17.332], [6.7, 4.071, 17.347], [10.193, 3.395, 15.723], [7.415, 2.137, 19.152], [7.09, 9.898, 12.715], [0.616, 0.904, 13.069], [0.213, 1.34, 15.147], [10.226, 2.264, 19.232], [2.255, 5.329, 15.627], [8.953, 8.521, 16.35], [3.577, 7.696, 12.157], [1.806, 3.243, 17.749], [5.338, 7.709, 15.454], [2.14, 2.5, 14.924], [9.436, 6.03, 15.386], [2.555, 3.706, 16.146], [7.909, 7.77, 14.072], [5.973, 9.931, 15.099], [2.213, 1.26, 19.861]]}, "structure_after_r2SCAN": {"cell_angstrom": [10.5, 10.5, 30.0], "elements": "Si Si O O Si O O Si O Si Si Si O O O O Si Si O O O O Si O O O O O Si O Si O O O O O Si O Si O Si O O O O O O O O O Si O Si Si Si Si O Si O O O O O Si Si O O O O O O Si O Hf O Hf O O O O O O O O O Hf O Hf Hf O O O O O O Hf Hf O Hf Hf O O O O O O Hf Hf O Hf Hf Hf O O Hf O Hf O O Hf O Hf O O Hf Hf O Hf O O O O O O Hf O O O O Hf O Hf O O Ho W W O O O W O O O O O O Ho O O O Ho O Ho O O W O O O", "tags": "01100001000110100010110101011010010101101011100000010111000111101101010122212111112121121221121211112112222111212221222222221211222111221122111111111111111111111111111111", "positions_angstrom": [[4.136, 7.156, 6.399], [7.141, 8.418, 12.694], [7.692, 2.802, 11.091], [8.192, 3.64, 8.717], [0.783, 10.255, 6.051], [3.46, 0.611, 9.083], [5.888, 6.121, 8.618], [4.104, 0.322, 10.525], [10.328, 5.417, 7.996], [1.398, 2.364, 6.544], [1.23, 7.497, 5.97], [9.364, 7.723, 14.955], [6.395, 2.218, 15.29], [1.045, 3.868, 6.12], [2.856, 4.243, 10.859], [9.166, 0.664, 8.916], [3.33, 0.616, 7.476], [4.938, 7.411, 9.014], [4.026, 8.77, 16.817], [4.761, 0.127, 6.936], [4.466, 3.682, 16.012], [7.524, 7.622, 11.312], [5.347, 4.935, 7.596], [3.035, 0.781, 11.685], [4.253, 4.158, 8.505], [1.822, 6.673, 12.63], [7.31, 9.97, 7.152], [1.14, 6.424, 10.013], [0.75, 7.864, 12.69], [4.71, 5.647, 6.28], [8.684, 3.71, 10.219], [0.608, 2.029, 7.926], [0.932, 1.259, 5.416], [0.834, 0.619, 10.322], [3.703, 7.352, 7.958], [5.424, 3.947, 10.926], [5.804, 9.42, 7.22], [5.438, 1.275, 10.525], [9.613, 4.628, 14.682], [8.168, 1.87, 6.77], [10.467, 1.552, 9.352], [9.794, 10.191, 6.647], [5.655, 7.946, 13.081], [5.689, 5.648, 14.924], [4.308, 9.243, 10.772], [0.265, 6.257, 5.527], [1.03, 7.616, 7.6], [5.348, 8.243, 6.152], [2.071, 10.156, 7.069], [5.714, 8.797, 8.724], [7.937, 3.423, 7.144], [10.156, 2.96, 10.227], [8.584, 0.428, 7.394], [1.473, 0.318, 11.802], [4.178, 4.664, 10.122], [8.882, 6.922, 10.776], [6.418, 3.913, 6.967], [10.377, 4.962, 6.434], [2.784, 7.264, 5.542], [4.325, 6.451, 10.344], [0.228, 8.279, 14.194], [8.895, 5.254, 10.741], [7.966, 4.267, 14.611], [0.256, 6.779, 8.764], [6.105, 2.517, 11.318], [9.927, 7.364, 11.928], [2.973, 2.084, 6.846], [9.345, 7.452, 9.322], [0.846, 8.879, 5.2], [10.216, 4.583, 13.216], [8.918, 4.305, 6.189], [9.35, 9.733, 17.456], [4.103, 0.654, 24.542], [10.722, 7.652, 23.079], [6.589, 2.402, 22.778], [9.09, 5.954, 20.46], [6.586, 5.901, 22.786], [5.188, 7.607, 20.896], [3.264, 8.132, 14.393], [6.679, 7.642, 17.064], [7.861, 0.58, 20.774], [1.55, 9.136, 12.019], [1.337, 9.4, 22.786], [2.46, 5.958, 18.872], [1.335, 5.903, 22.792], [3.843, 5.892, 20.418], [2.299, 9.532, 19.231], [2.81, 2.403, 24.17], [6.524, 0.733, 19.27], [9.351, 4.151, 24.547], [9.312, 2.407, 22.583], [7.736, 5.838, 19.002], [10.504, 0.546, 20.787], [4.065, 2.409, 22.586], [8.623, 0.928, 14.549], [10.722, 4.152, 23.076], [3.997, 2.492, 20.489], [5.189, 5.815, 18.925], [1.204, 4.291, 19.206], [9.117, 2.466, 20.462], [6.587, 9.401, 22.783], [10.214, 9.138, 18.78], [10.472, 4.207, 20.95], [4.063, 9.4, 22.59], [4.1, 4.151, 24.545], [9.309, 5.901, 22.59], [2.808, 5.901, 24.175], [3.985, 9.265, 20.445], [5.478, 9.417, 19.091], [9.051, 9.4, 20.531], [2.808, 9.4, 24.174], [0.982, 0.647, 18.982], [9.351, 0.654, 24.537], [9.35, 7.652, 24.549], [8.057, 9.4, 24.171], [10.463, 7.72, 20.922], [10.726, 0.652, 23.07], [6.91, 4.15, 24.596], [4.06, 5.901, 22.589], [8.059, 2.403, 24.167], [4.1, 7.651, 24.544], [5.475, 0.652, 23.072], [6.912, 0.654, 24.596], [1.66, 4.15, 24.602], [6.431, 7.438, 18.917], [8.057, 5.9, 24.174], [10.471, 5.928, 19.004], [6.602, 4.146, 19.254], [1.662, 0.653, 24.597], [1.66, 7.654, 24.606], [6.909, 7.652, 24.599], [2.722, 4.113, 20.543], [5.041, 0.649, 20.922], [1.407, 7.882, 17.052], [5.472, 4.151, 23.071], [9.312, 9.398, 22.588], [5.267, 4.186, 20.929], [7.907, 7.834, 20.401], [1.338, 2.404, 22.783], [5.472, 7.65, 23.073], [5.288, 2.396, 18.966], [1.313, 7.607, 19.183], [7.984, 4.151, 20.776], [2.72, 7.612, 20.696], [0.979, 4.918, 11.523], [6.375, 4.099, 15.518], [6.932, 0.821, 14.085], [1.984, 10.426, 15.721], [7.997, 10.071, 18.296], [6.061, 2.019, 12.864], [2.516, 8.76, 15.924], [10.314, 0.504, 17.151], [6.86, 4.303, 17.167], [10.281, 3.528, 15.639], [7.763, 2.394, 18.975], [7.23, 10.046, 12.621], [0.639, 0.936, 12.982], [0.331, 1.502, 15.006], [10.56, 2.512, 19.062], [2.371, 5.495, 15.374], [9.208, 8.703, 16.244], [3.699, 7.771, 12.133], [2.012, 3.474, 17.518], [5.544, 7.859, 15.338], [2.201, 2.689, 14.65], [9.558, 6.174, 15.308], [2.682, 3.876, 15.87], [8.028, 7.942, 14.022], [6.126, 10.072, 15.034], [2.566, 1.559, 19.608]]}, "notes_on_the_results": {"known_limit": "Where our DFT code holds a lanthanide's 4f shell in the core, it uses pslibrary's PAW files with an added f projector. That projector was set by agreement with VASP, so a repeat in VASP isn't wholly independent. "}, "run_times": ["melt and quench of 2 cells with the learned potential PET-MAD, 64 runs (170 atoms): 2,266 to 6,085 s each on 4 vCPUs (AMD EPYC, Intel Xeon).", "r²SCAN relaxation in our DFT code, 127 runs (170 atoms): 151 to 2,371 s each on 16 vCPUs (AMD EPYC, Intel Xeon).", "HSE06 single point in our DFT code, 4 runs (170 atoms): 523 to 592 s each on 16 vCPUs (AMD EPYC)."]}